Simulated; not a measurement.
{"formula": "InN", "space_group": "P6_3mc", "property": "a dopant's or impurity's charge states, levels and formation energy", "of": {"defect": "interstitial Zn"}, "series": ["Guests between the atoms in InN (P6_3mc)", "Zn between the atoms in different crystals"], "results": {"r²SCAN": {"method": {"name": "r²SCAN supercell at one k-point, searched from several starting structures in PBEsol, corrected for its size, and set against HSE06's band edges, with the energies of the states that are stable or nearly so from a larger supercell of 140 atoms at four k-points", "program": "VASP 6.6.1 for the supercells and the alignment of the band edges, and our DFT code for the host's permittivities, gap in HSE06 and competing phases, with our own scripts for the search, the relaxations and the size correction", "known_error": "As it's run here, against 10 measured levels of interstitials (all in Si or Ge), this method was 0.08 eV off on average, or 7% of the gap (18% at worst), where guessing mid-gap is 27% off. Any that it didn't find in the gap (2) count as at its edge. That passed our mark. For impurities of all sorts it missed our pass mark in Ge, since it lacked over a fifth of the levels and it often mistook the change from one guest to another: 29 levels were 24% of the gap off on average, and mostly too high. The tests of the method as it's run here weren't blind: the calculation, and our rules for which values count, were refined after results on those cases had been seen, though nothing was fitted to them. Formation energies were checked only for 8 interstitial 3d metals in Si, and were 0.43 eV (16%) from measured ones on average, and mostly too low.", "formation_energies": "They are VASP's, all lowered by 0.11 eV, which is our DFT code's difference from it on single points at a charge of +2, each with its own elements. That is because VASP's PAW files here are lighter."}, "values": {"host_band_gap_in_HSE06_eV": 0.68, "stable_charges": [2, 1, 0], "further_charges_may_be_stable": true, "transition_levels": [{"charges": "+2/+1", "rests_on": "a hydrogen-like model with r²SCAN's band mass", "above_valence_band_eV": 0.66, "below_conduction_band_eV": 0.02, "kind": "shallow donor"}, {"charges": "+1/0", "rests_on": "a hydrogen-like model with r²SCAN's band mass", "above_valence_band_eV": 0.67, "below_conduction_band_eV": 0.01, "kind": "shallow donor"}], "formation_energy_with_fermi_level_at_valence_band_top_eV": {"+2": -0.3, "+1": 0.36, "0": 1.03}, "formation_energy_with_fermi_level_in_mid_gap_eV": 0.38, "growth_for_these_energies": {"chemical_potentials_from_elements_at_0_K_eV": {"Zn": -0.03}, "in_equilibrium_with": ["elemental In", "solid ZnIn₂ from Alexandria"]}}, "bader_charges": {"method": "Bader's partition of r²SCAN's density in our DFT code, on VASP's structures and spins, in units of e. They are usually much smaller than formal charges.", "by_the_cell's_charge": {"+2": {"guest": 0.95, "nearest_neighbours": [{"element": "N", "count": 3, "mean_charge": -1.55, "in_the_perfect_crystal": -1.56}]}}}, "second_code": {"method": "Our DFT code repeated the stable states in r²SCAN as single points on VASP's structures and spins, with its own PAW files and its own energies of the elements. It then searched each for a lower electronic state, with the spin free and the atoms held. The structures, the band edges, any change in a larger supercell and any hydrogen-like estimate are taken from the first calculation, so those aren't checked.", "formation_energy_from_the_elements_in_mid_gap": {"VASP_eV": 0.46, "dft_eV": 0.35, "difference_as_percent": -24.0}, "search_by_charge": {"+2": "It found no state more than 0.05 eV lower."}}}, "HSE06": {"method": {"name": "HSE06 supercell at one k-point, with the atoms relaxed from where r²SCAN left them after a search in PBEsol, and corrected for its size, with r²SCAN's changes of energy in a larger supercell of 140 atoms at four k-points", "program": "Our DFT code, after the semilocal runs in VASP 6.6.1, with our own scripts for the search, the relaxations and the size correction", "known_error": "As it's run here, against 9 measured levels of interstitials (all in Si or Ge), this method was 0.13 eV off on average, or 12% of the gap (28% at worst), where guessing mid-gap is 26% off. Any that it didn't find in the gap (2) count as at its edge. That missed our pass mark, since it lacked over a fifth of the levels. It gave no value for 1 more. For impurities of all sorts it missed our pass mark in Ge, since it lacked over a fifth of the levels and it often mistook the change from one guest to another: 30 levels were 24% of the gap off on average, and mostly too high. The tests of the method as it's run here weren't blind: the calculation, and our rules for which values count, were refined after results on those cases had been seen, though nothing was fitted to them."}, "values": {"host_band_gap_eV": 0.68, "stable_charges": [2, 1, 0], "further_charges_may_be_stable": true, "transition_levels": [{"charges": "+2/+1", "rests_on": "a hydrogen-like model with r²SCAN's band mass", "above_valence_band_eV": 0.66, "below_conduction_band_eV": 0.02, "kind": "shallow donor"}, {"charges": "+1/0", "rests_on": "a hydrogen-like model with r²SCAN's band mass", "above_valence_band_eV": 0.68, "below_conduction_band_eV": 0.0, "kind": "shallow donor"}]}}, "DD-RSH-CAM": {"method": {"name": "DD-RSH-CAM supercell at one k-point, with the atoms relaxed from where r²SCAN left them after a search in PBEsol, and corrected for its size, with r²SCAN's changes of energy in a larger supercell of 140 atoms at four k-points", "program": "Our DFT code, after the semilocal runs in VASP 6.6.1, with our own scripts for the search, the relaxations and the size correction", "known_error": "As it's run here, against 9 measured levels of interstitials (all in Si or Ge), this method was 0.23 eV off on average, or 20% of the gap (54% at worst), and mostly too high, where guessing mid-gap is 26% off. Any that it didn't find in the gap (2) count as at its edge. That missed our pass mark, since it lacked over a fifth of the levels. It gave no value for 1 more. For impurities of all sorts it missed our pass mark in Ge, since it lacked over a fifth of the levels and it often mistook the change from one guest to another: 30 levels were 23% of the gap off on average, and mostly too high. The tests of the method as it's run here weren't blind: the calculation, and our rules for which values count, were refined after results on those cases had been seen, though nothing was fitted to them."}, "values": {"host_band_gap_eV": 0.68, "stable_charges": [2, 1, 0], "further_charges_may_be_stable": true, "transition_levels": [{"charges": "+2/+1", "rests_on": "a hydrogen-like model with r²SCAN's band mass", "above_valence_band_eV": 0.66, "below_conduction_band_eV": 0.02, "kind": "shallow donor"}, {"charges": "+1/0", "rests_on": "a hydrogen-like model with r²SCAN's band mass", "above_valence_band_eV": 0.68, "below_conduction_band_eV": 0.0, "kind": "shallow donor"}]}}}, "agreement": "The functionals r²SCAN, HSE06 and DD-RSH-CAM agree that this defect can turn positive (a donor level), and that it is stable at a charge of +2, +1 and 0. A level counts here however deep it is, and needn't dope the crystal. Further charges may be stable in each. Of the levels that can be compared, (+1/0) differs most: r²SCAN, HSE06 and DD-RSH-CAM make it shallow by the same hydrogen-like model, and differ by 1% of the gap. These results aren't independent: the hybrids start from r²SCAN's structures and spins, or from each other's, and try no other charge, and r²SCAN takes HSE06's band edges.", "formation_energy_from_the_elements_in_mid_gap": {"about": "The guest comes from its element at 0 K, and any atom that it replaces returns to its own, so no compound limits their chemical potentials. The Fermi level is in the middle of HSE06's gap, and each method has its own lowest charge there. The elements have r²SCAN's structures and magnetic orders in each method, but for weak moments and moves worth under 0.05 eV, and any change that r²SCAN found in a larger supercell is added in each. Unless it's noted otherwise, the r²SCAN and rev-vdW-DF2 values are VASP's, shifted by our DFT code's difference from it on single points in r²SCAN. The HSE06 value comes from the same code and supercells as its levels, with no dispersion forces. The rev-vdW-DF2 value comes from single points in VASP on r²SCAN's structures and spins, at each charge within 0.5 eV of the lowest in r²SCAN. HSE06's and rev-vdW-DF2's formation energies haven't been checked against measurements.", "r²SCAN": {"program": "VASP, shifted towards our DFT code", "charge": 2, "energy_eV": 0.35}, "HSE06": {"program": "our DFT code", "charge": 2, "energy_eV": 0.48, "by_charge_with_fermi_level_at_valence_band_top_eV": {"+2": -0.2}}, "rev-vdW-DF2": {"program": "VASP, shifted towards our DFT code", "charge": 2, "energy_eV": 0.51}, "agreement": {"on_the_sign": "they agree", "spread_eV": 0.16, "spread_as_percent_of_the_mean_size": 36}}, "explaining_quantities": {"about": "These are for the first supercell, and the charges that came out stable, except those whose energy is only an estimate. Each functional relaxes from the last one's structure, and stops once it's predicted to gain under 8 meV more (16 in r²SCAN, after its first step), so distances may be a few hundredths of an Å off its own minimum, or still the last one's. One k-point can split bonds that should be equal, by as much as 6% for a soft centre in a narrow gap, and so a splitting of that size doesn't show a real distortion. A guest's move off its site may be false too. Orbitals are Kohn–Sham ones at the supercell's one k-point, which misses the band edges, and count from that functional's own valence-band top with no correction for the cell's charge, so they aren't transition levels. The nearest atoms needn't all be bonded.", "host_band_edges_on_r²SCAN's_structure_with_the_mean_potentials_aligned": {"r²SCAN": {"valence_band_top_eV": 0.0, "conduction_band_bottom_eV": 0.08}, "HSE06": {"valence_band_top_eV": -0.49, "conduction_band_bottom_eV": 0.19}}, "host_static_permittivity_in_HSE06_principal_values": [12.0, 12.0, 13.5], "r²SCAN": {"moments_and_shares": "within VASP's atomic spheres", "by_charge": {"+2": {"nearest_atoms_Å": {"N": [2.03, 2.03, 2.04], "In": [2.67]}, "largest_move_of_a_host_atom_Å": 0.24, "the_cell's_moment_μB": 0, "highest_filled_orbital": {"eV": -0.19, "percent_on_the_guest": 0}, "lowest_empty_orbital": {"eV": 1.21, "percent_on_the_guest": 2}}}}, "HSE06": {"moments_and_shares": "Hirshfeld's and Voronoi's, in our DFT code", "by_charge": {"+2": {"nearest_atoms_Å": {"N": [2.03, 2.03, 2.03], "In": [2.66]}, "largest_move_of_a_host_atom_Å": 0.23, "the_cell's_moment_μB": 0, "highest_filled_orbital": {"eV": -0.24, "percent_on_the_guest": 0}, "lowest_empty_orbital": {"eV": 1.81, "percent_on_the_guest": 2}}}}, "DD-RSH-CAM": {"moments_and_shares": "Hirshfeld's and Voronoi's, in our DFT code", "by_charge": {"+2": {"nearest_atoms_Å": {"N": [2.03, 2.03, 2.04], "In": [2.66]}, "largest_move_of_a_host_atom_Å": 0.23, "the_cell's_moment_μB": 0, "highest_filled_orbital": {"eV": -0.26, "percent_on_the_guest": 0}, "lowest_empty_orbital": {"eV": 2.0, "percent_on_the_guest": 2}}}}}, "structure": {"host": {"relaxed_in": "r²SCAN", "relaxed_by": "our DFT code", "cell": {"a": 3.547, "c": 5.722}, "sites": [["In", "2b", "1/3", "2/3", 0], ["N", "2b", "1/3", "2/3", 0.3794]], "starting_structure": "a measured one from the Crystallography Open Database"}, "defect_in_r²SCAN": {"supercell_vectors_Å": [[10.642, 0.0, 0.0], [5.321, 9.217, 0.0], [0.0, 0.0, 11.444]], "the_16_nearest_atoms_from_the_guest_by_charge_Å": {"+2": [["N", -1.67, -0.97, 0.62], ["N", 0.01, 1.94, 0.62], ["N", 1.69, -0.96, 0.61], ["In", -1.91, 1.11, 1.49], ["In", 0.01, -2.22, 1.49], ["In", 1.93, 1.11, 1.48], ["In", -1.84, -1.07, -1.67], ["In", 0.02, 2.15, -1.67], ["In", 1.87, -1.06, -1.67], ["N", -1.74, 1.02, -2.21], ["N", 0.02, -2.03, -2.21], ["N", 1.79, 1.03, -2.22], ["N", -1.77, 1.04, 3.59], ["N", 0.02, -2.06, 3.59], ["N", 1.8, 1.04, 3.59], ["N", -3.57, 2.07, 0.62]]}}}, "notes": {"on all the methods": ["Charges from +2 to 0 were calculated, in a supercell of 72 atoms whose images lie 10.6 Å apart. There, at one mean-value k-point, away from Γ, VASP relaxed twelve defect structures with PBEsol, and then, with r²SCAN, the best at each charge that the defect held. A relaxation stops, often at its first step in the second functional, once it is predicted to gain under 4 meV more in the first or 8 meV in the second (16 after its first step), and that gain is counted. One that runs out of steps may have up to 50 meV left. The size correction (after Kumagai and Oba) uses a static permittivity of 12.0 to 13.5 by axis, from our DFT code's perturbation theory with HSE06. That permittivity may not be converged. Of the structures in PBEsol, 4 began from random places, at a charge of +2. Where PBEsol left other forms near the best there, the lowest few were relaxed in r²SCAN too. That stage found no clearly lower state that is counted.", "At a charge of +2, it has 3 N at 2.03 Å.", "No run was made at a negative charge, since the search stops where PBEsol shows no level of the defect's own for more electrons, so such a state isn't ruled out.", "Only its likeliest places and some random ones were calculated, so a lower one may have been missed.", "A guest that takes a host atom's site, and leaves that atom between the others, can count as this defect too, but the search often misses such forms. The values aren't compared with those of the two as separate defects, which may cost less.", "With so narrow a gap in r²SCAN the bands are far from parabolic, so the band mass is rough, and so is a shallow level's depth.", "Only the nearest neighbours are listed, so longer bonds may be left out.", "Every value leaves out spin–orbit coupling.", "The host was relaxed with its symmetry kept. On a coarser k-mesh that both codes took, VASP's gap with the supercell's PAW files differs from our DFT code's in HSE06 by −0.010 eV (−1.4%), and in DD-RSH-CAM by +0.002 eV (+0.3%).", "DD-RSH-CAM's share of exact exchange comes from the electronic permittivity in HSE06, since r²SCAN nearly closes the gap, and wasn't made self-consistent. Fitted to the screening in the random-phase approximation on r²SCAN's bands, its inverse range is 1.35 Å⁻¹.", "The search can still miss a lower structure. In 91 settled defects of a random sample, twelve further random starting structures at each charge that they held lowered the least energy at some Fermi level by over 0.1 eV in 11, in r²SCAN's first supercell. The median of those falls was 0.4 eV (17% of the gap), and the largest 1.9 eV. Counting unstable charges too, 27 of 424 states fell by over 0.1 eV. This record's values include no such further random structures.", "To scale any error here, 0.1 eV is 15% of this crystal's gap in HSE06. The tests and other runs of ours that the methods' notes cite mostly used earlier builds of the programs."], "on r²SCAN": ["Aligned by the mean electrostatic potential, HSE06's valence-band top lies 0.49 eV below r²SCAN's, and its conduction-band bottom 0.11 eV above r²SCAN's, whose gap is 0.08 eV with the supercell's settings. Unless it is said below, a deep level stays put while those edges move, so its depth changes by that edge's shift.", "With r²SCAN, VASP also relaxed the states that are stable or nearly so in a larger supercell, of 140 atoms whose images lie 13.6 Å apart, and corrected them likewise. That changed their energies by −0.11 eV at +2. In that cell they and the perfect crystal were last relaxed with four k-points in place of one, which by itself changed their energies by up to 0.01 eV. The results include those changes, while the structures are the first cell's. Any other charge takes the change of the nearest one that was repeated. Counting from the valence-band top, the first cell alone gave (+2/+1) shallow, about 0.021 eV from the conduction-band bottom by a hydrogen-like model; (+1/0) shallow, under 0.01 eV from the conduction-band bottom by a hydrogen-like model. A still larger cell might move the formation energy by up to as much again, either way.", "The level (+2/+1) is shallow: no deeper state of its electron was found by a search that began in PBEsol, and a hydrogen-like model with a calculated band mass of 0.062 free-electron masses binds it by roughly 0.021 eV. The level (+1/0) is shallow: no deeper state of its electron was found by a search that began in PBEsol, and a hydrogen-like model with a calculated band mass of 0.062 free-electron masses binds it by under 0.01 eV.", "By these energies the crystal can't form from N₂ at 1000 K and 1 bar (−1.03 eV for N), so the growth that needs the least of that gas is taken, whether or not it is the best. From its element at 0 K, whatever else that would form, it costs 0.03 eV less.", "With the Fermi level less than 0.15 eV above the valence-band top its energy is below zero, so it would form until it had pushed the Fermi level back.", "The chemical potentials rest on energies at 0 K in r²SCAN, by our DFT code, of the elements, the host and any competing phases, each relaxed within its symmetry and searched for lower magnetic states in small cells. Those phases were picked from lists of known and predicted crystals by earlier calculations and learned potentials' estimates, so one may have been missed. Unmeasured cells that seem to be only the host with a little of the guest weren't counted.", "The potentials depend on a compound of which our lists have no measured structure. If it isn't really so stable, the defect would usually cost less."], "on HSE06": ["Our DFT code then relaxed the perfect cell and two of the defect's structures in HSE06, on the same lattice. The perfect cell's atoms hardly moved. The valence-band top and the gap of 0.68 eV are HSE06's by our DFT code for the crystal's own cell, whose atoms were relaxed likewise, but on a k-mesh and with its symmetry kept. That hardly changed the gap.", "At each structure's end our DFT code searched for a lower electronic state, with the net spin free. The atoms were held in that search, so it can miss a state that is lower only once they have moved. For the states that count it found none more than 0.03 eV lower.", "With r²SCAN, VASP also relaxed the states that are stable or nearly so in a larger supercell, of 140 atoms whose images lie 13.6 Å apart, and corrected them likewise. That changed their energies by −0.11 eV at +2. In that cell they and the perfect crystal were last relaxed with four k-points in place of one, which by itself changed their energies by up to 0.01 eV. HSE06 wasn't run in that cell, and its energies at those charges are given the same changes. Any other charge takes the change of the nearest one that was repeated.", "As the Fermi level rises through the gap, the defect's charge goes from +2 to +1, then 0. (+2/+1) is shallow: no deeper state of its electron was found, and a hydrogen-like model with a calculated band mass of 0.062 free-electron masses binds it by roughly 0.021 eV. (+1/0) is shallow: no deeper state of its electron was found, and a hydrogen-like model with a calculated band mass of 0.062 free-electron masses binds it by under 0.01 eV. No negative state was found to be stable in the gap.", "Counting from the valence-band top, the study from r²SCAN's energies, in the same gap, has (+2/+1) shallow, about 0.021 eV from the conduction-band bottom by a hydrogen-like model; (+1/0) shallow, under 0.01 eV from the conduction-band bottom by a hydrogen-like model.", "In HSE06 some of the charge is in a band at a charge of +1, so that state is left out.", "The defect's own relaxation in HSE06 gained 0.00 eV at +2.", "These further numbers aren't settled. A state at a charge of +1 isn't counted, since some of the charge is in a band. If it is counted, then by HSE06's own states, at +2 and +1, (+2/+1) lies 0.71 eV inside the conduction band. The energy of so spread an electron depends on the cell. At its one k-point, the perfect crystal's lowest empty level lies 1.30 eV above the conduction-band bottom, and the electron gains up to 0.12 eV by exchange with itself.", "A shallow level's depth isn't the hybrid's own, since the model takes the mass and permittivity that the study in r²SCAN used."], "on DD-RSH-CAM": ["Our DFT code then relaxed the perfect cell and two of the defect's structures in DD-RSH-CAM, on the same lattice. The perfect cell's atoms hardly moved. The valence-band top and the gap of 0.68 eV are DD-RSH-CAM's by our DFT code for the crystal's own cell, whose atoms were relaxed likewise, but on a k-mesh and with its symmetry kept. That hardly changed the gap. DD-RSH-CAM's share of exact exchange falls from 100% at short range to 14% at long range, which is the inverse of the crystal's electronic permittivity, and is half way between at 0.4 Å.", "At each structure's end our DFT code searched for a lower electronic state, with the net spin free. The atoms were held in that search, so it can miss a state that is lower only once they have moved. For the states that count it found none more than 0.03 eV lower.", "With r²SCAN, VASP also relaxed the states that are stable or nearly so in a larger supercell, of 140 atoms whose images lie 13.6 Å apart, and corrected them likewise. That changed their energies by −0.11 eV at +2. In that cell they and the perfect crystal were last relaxed with four k-points in place of one, which by itself changed their energies by up to 0.01 eV. DD-RSH-CAM wasn't run in that cell, and its energies at those charges are given the same changes. Any other charge takes the change of the nearest one that was repeated.", "As the Fermi level rises through the gap, the defect's charge goes from +2 to +1, then 0. (+2/+1) is shallow: no deeper state of its electron was found, and a hydrogen-like model with a calculated band mass of 0.062 free-electron masses binds it by roughly 0.021 eV. (+1/0) is shallow: no deeper state of its electron was found, and a hydrogen-like model with a calculated band mass of 0.062 free-electron masses binds it by under 0.01 eV. No negative state was found to be stable in the gap.", "Counting from the valence-band top, the study from r²SCAN's energies, in HSE06's gap of 0.7 eV, has (+2/+1) shallow, about 0.021 eV from the conduction-band bottom by a hydrogen-like model; (+1/0) shallow, under 0.01 eV from the conduction-band bottom by a hydrogen-like model.", "In DD-RSH-CAM some of the charge is in a band at a charge of +1, so that state is left out.", "The defect's own relaxation in DD-RSH-CAM gained 0.00 eV at +2.", "These further numbers aren't settled. A state at a charge of +1 isn't counted, since some of the charge is in a band. If it is counted, then by DD-RSH-CAM's own states, at +2 and +1, (+2/+1) lies 0.75 eV inside the conduction band. The energy of so spread an electron depends on the cell. At its one k-point, the perfect crystal's lowest empty level lies 1.47 eV above the conduction-band bottom, and the electron gains up to 0.24 eV by exchange with itself.", "A shallow level's depth isn't the hybrid's own, since the model takes the mass and permittivity that the study in r²SCAN used."]}, "run_times": ["HSE06 single point, with a search for lower states, in our DFT code (72 atoms): 301 s on 8 vCPUs (AMD EPYC).", "HSE06 relaxation, with a search for lower states, in our DFT code, 3 runs (72 to 73 atoms): 306 to 933 s each on 8 vCPUs (AMD EPYC, Intel Xeon).", "HSE06 band edges of the host in our DFT code (4 atoms): 7 s on 16 vCPUs (AMD EPYC).", "HSE06 relaxation of the host's own cell in our DFT code (4 atoms): 11 s on 8 vCPUs (AMD EPYC).", "DD-RSH-CAM single point, with a search for lower states, in our DFT code (72 atoms): 409 s on 8 vCPUs (AMD EPYC).", "DD-RSH-CAM relaxation, with a search for lower states, in our DFT code, 3 runs (72 to 73 atoms): 298 to 1,680 s each on 8 vCPUs (Intel Xeon).", "DD-RSH-CAM band edges of the host in our DFT code, 2 runs (4 atoms): 10 to 19 s each on 16 vCPUs (AMD EPYC, Intel Xeon).", "DD-RSH-CAM relaxation of the host's own cell in our DFT code (4 atoms): 12 s on 8 vCPUs (AMD EPYC).", "HSE06 single point of a reference in our DFT code (2 atoms): 49 s on 8 vCPUs (AMD EPYC).", "r²SCAN single point, with a search for lower states, in our DFT code, 2 runs (72 to 73 atoms): 44 to 78 s each on 8 vCPUs (AMD EPYC, Intel Xeon).", "r²SCAN single point of a reference in our DFT code (2 atoms): 8 s on 8 vCPUs (AMD EPYC)."]}